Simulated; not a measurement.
{"title": "The residual resistivity of Ru (hcp) with Ir on sites of Ru, 6.2 for each 100 of all its sites", "composition, at.%": {"Ru": 93.8, "Ir": 6.2}, "the perfect crystal": "Ru (hcp), P6_3/mmc (194)", "series": ["The residual resistivity of Ru (hcp) with Ir on sites of Ru", "The residual resistivity of Ru (hcp) with defects, about 6 for each 100 of all the crystal's sites", "The residual resistivity of metals with Ir on sites of the host, about 6 for each 100 of all the crystal's sites"], "method": "The Kubo–Greenwood formula, summed by our own script on the levels and velocities of plane-wave PAW DFT in VASP 6.6.1, in r²SCAN, PBEsol and LDA, all on structures that PBEsol relaxed at 400 eV on 2×2×2 k-points. Each method has one self-consistent run on each cell, on 8 other inequivalent k-points, at 400 eV, with a Gaussian smearing of 0.1 eV and the PBE PAW datasets Ru and Ir. The runs have no spin, and no moments were tried. A periodic cell conducts perfectly by itself, so each one's conductivity, as a mean over directions, was summed with an added scattering rate η of 0.1 to 0.5 eV (a Lorentzian's half width), and fitted to 1/(ρ + aη) + cη. The result is the cells' mean ρ, and the extrapolation is our own. The atoms are at rest, so it leaves out phonons, as well as grain boundaries, surfaces, spin–orbit coupling and localisation beyond the cell.", "structures found by": "Three supercells of different shapes each had 192 Ru sites. In each, 12 random Ru atoms were replaced by Ir. Each cell was shaken and relaxed on the learned potential PET-MAD, and PBEsol then relaxed its atoms and its cell. The disorder is frozen in, and wasn't annealed. We didn't calculate whether the crystal would hold so much, or would hold it in this form, so a real film may instead have other defects, clusters or a second phase.", "our tests": "We compared about 680 of our results with about 3 defects for each 100 sites, in PBEsol, with the dilute limit by another method and program, which they needn't match exactly. In hosts with ample carriers, about 530 defects with no spin gave a median of 0.99 times that limit, with four fifths between 0.78 and 1.22 times, and all between 0.3 and 2.5. Another 70 weak scatterers, whose limit is under 5 µΩ·cm, gave 0.8 to 2.3 times, and 34 that were run with spin 0.2 to 1.9. In semimetals and other hosts with few carriers, 46 gave 0.1 to 3.3 times. That leaves out the cases that we call unresolved and ten whose guests lay in another place, and no larger amount was compared. The functionals share these errors, so their spread is no bound on them.", "lab check": "This method narrowly passed its lab check on crystals. r²SCAN (or PBEsol, for three with moments) was off by a factor of 1.32 on average, where our limit for passing is 1.35, against the measured residual resistivities of 21 crystals with 2 to 26% of vacancies or solutes. It gave 0.6 to 1.3 times the measured value, but 3.5 times for one nitride whose perfect crystal is unstable. It put in the right order all ten pairs that differ only in amount, and whose measured values differ by over 20%. None had interstitials or exchanged atoms, and none was of NiAl, TiN, Ru, Mo, Rh or Ir.", "doubts": ["The perfect crystal should give zero, but gives 0.27 µΩ·cm in r²SCAN, 0.28 µΩ·cm in PBEsol and 0.27 µΩ·cm in LDA, as the fit can take low transitions between a crystal's own bands for scattering. This value may be too high by about as much.", "Spin–orbit coupling, which these values lack, raised the resistivity of a lone defect of their sort by 36% in our other runs.", "Some of these results are doubtful; see the notes after them."], "the methods' range, as % of their mean": 2, "each element's rough share of the states at the Fermi level within the atoms' spheres, in r²SCAN, %": {"Ru": 95, "Ir": 5}, "the first cell": {"vectors, Å": [[5.379, -9.316, -8.482], [10.758, 0.0, 8.482], [-5.379, -9.316, 8.482]], "atoms, Å": [["Ru", 1.34, -14.75, 1.07], ["Ru", 2.69, -15.52, 3.18], ["Ru", 0.0, -12.42, 1.06], ["Ru", 1.35, -13.2, 3.17], ["Ru", 1.36, -13.2, 7.43], ["Ru", -1.35, -10.09, 5.3], ["Ru", 0.0, -10.85, 7.43], ["Ru", -2.69, -7.77, 5.29], ["Ru", -1.34, -8.55, 7.42], ["Ru", 2.69, -17.08, 1.07], ["Ru", 4.04, -17.86, 3.18], ["Ru", 4.03, -14.75, 5.3], ["Ru", 5.38, -15.52, 7.42], ["Ru", 2.68, -12.42, 1.06], ["Ru", 4.03, -13.2, 3.19], ["Ru", 2.7, -12.42, 5.3], ["Ru", 4.04, -13.2, 7.42], ["Ru", 1.34, -10.1, 1.08], ["Ru", 2.69, -10.87, 3.18], ["Ru", 1.35, -10.09, 5.3], ["Ru", 2.68, -10.87, 7.41], ["Ru", 1.34, -10.09, 9.54], ["Ru", 2.69, -10.87, 11.67], ["Ru", -0.01, -7.77, 1.08], ["Ru", 1.34, -8.54, 3.18], ["Ru", 0.0, -7.77, 5.3], ["Ru", 1.34, -8.54, 7.42], ["Ru", 0.0, -7.77, 9.54], ["Ru", 1.34, -8.54, 11.67], ["Ru", -1.34, -5.44, 5.3], ["Ru", 0.01, -6.22, 7.42], ["Ru", 4.04, -14.76, 1.07], ["Ru", 5.38, -15.53, 3.18], ["Ru", 2.68, -12.42, -3.17], ["Ru", 4.03, -13.2, -1.07], ["Ru", 6.73, -14.75, 5.3], ["Ru", 8.07, -15.53, 7.42], ["Ru", 6.73, -13.2, 3.2], ["Ru", 5.38, -12.42, 5.31], ["Ru", 6.72, -13.2, 7.42], ["Ru", 5.39, -12.43, 9.54], ["Ru", 6.72, -13.2, 11.66], ["Ru", 4.03, -10.09, -3.2], ["Ru", 4.03, -10.08, 1.08], ["Ru", 5.38, -10.86, 3.2], ["Ru", 4.03, -10.09, 5.3], ["Ru", 5.39, -10.87, 7.41], ["Ru", 5.38, -10.87, 11.67], ["Ru", 2.7, -7.76, -3.2], ["Ru", 4.04, -8.54, -1.06], ["Ru", 2.7, -7.76, 1.07], ["Ru", 4.03, -8.54, 3.19], ["Ru", 2.69, -7.76, 5.3], ["Ru", 4.03, -8.53, 7.42], ["Ru", 2.69, -7.75, 9.54], ["Ru", 4.03, -8.53, 11.67], ["Ru", 8.07, -17.08, 5.3], ["Ru", 9.41, -17.86, 7.42], ["Ru", 1.35, -5.43, 1.07], ["Ru", 2.69, -6.21, 3.18], ["Ru", 1.35, -5.44, 5.3], ["Ru", 2.68, -6.21, 7.42], ["Ru", 6.73, -14.76, 1.06], ["Ru", 8.07, -15.53, 3.18], ["Ru", 0.01, -3.1, 1.05], ["Ru", 1.36, -3.88, 3.18], ["Ru", 5.38, -12.43, -3.19], ["Ru", 6.73, -13.21, -1.07], ["Ru", 9.41, -14.75, 9.54], ["Ru", 0.0, -15.53, 3.17], ["Ru", 8.07, -12.42, 5.3], ["Ru", 9.41, -13.2, 7.42], ["Ru", 8.07, -12.42, 9.54], ["Ru", -1.35, -13.2, 3.17], ["Ru", 6.72, -10.08, 1.08], ["Ru", 8.07, -10.87, 3.2], ["Ru", 6.72, -10.09, 5.3], ["Ru", 8.07, -10.87, 7.42], ["Ru", 6.73, -10.09, 9.54], ["Ru", 8.07, -10.87, 11.66], ["Ru", 6.73, -10.09, 13.78], ["Ru", -2.69, -10.87, 7.42], ["Ru", 5.38, -7.77, -3.2], ["Ru", 6.72, -8.54, -1.06], ["Ru", 5.38, -7.77, 1.08], ["Ru", 6.72, -8.54, 3.19], ["Ru", 5.38, -7.76, 5.31], ["Ru", 6.73, -8.54, 7.42], ["Ru", 5.38, -7.76, 9.54], ["Ru", 6.73, -8.54, 11.66], ["Ru", 5.38, -7.76, 13.78], ["Ru", -4.04, -8.55, 7.42], ["Ru", 4.03, -5.44, -3.2], ["Ru", 4.03, -5.43, 1.07], ["Ru", 5.38, -6.22, 3.19], ["Ru", 4.03, -5.43, 5.31], ["Ru", 5.38, -6.21, 7.42], ["Ru", 4.03, -5.44, 9.54], ["Ru", 5.38, -6.21, 11.67], ["Ru", 9.41, -14.75, 5.3], ["Ru", 10.75, -15.53, 7.42], ["Ru", -2.7, -12.42, 5.3], ["Ru", 4.02, -3.88, -1.05], ["Ru", 2.69, -3.11, 1.06], ["Ru", 4.02, -3.88, 3.18], ["Ru", 2.69, -3.11, 5.3], ["Ru", 4.03, -3.89, 7.42], ["Ru", 8.07, -12.43, 1.06], ["Ru", 9.42, -13.2, 3.18], ["Ru", 1.34, -0.78, 1.06], ["Ru", 2.69, -1.55, 3.18], ["Ru", 6.73, -10.09, -3.2], ["Ru", 8.07, -10.87, -1.07], ["Ru", 0.0, -17.08, 1.06], ["Ru", 6.72, -8.54, -5.31], ["Ru", 10.76, -12.42, 5.3], ["Ru", 1.34, -13.19, -1.06], ["Ru", 10.76, -10.88, 3.19], ["Ru", 9.41, -10.09, 5.3], ["Ru", 10.76, -10.88, 7.42], ["Ru", 9.41, -10.09, 9.54], ["Ru", 0.0, -10.86, 3.17], ["Ru", 8.06, -7.76, -3.2], ["Ru", 8.06, -7.76, 1.07], ["Ru", 9.41, -8.53, 3.19], ["Ru", 8.07, -7.76, 5.3], ["Ru", 9.4, -8.54, 7.42], ["Ru", 8.07, -7.77, 9.54], ["Ru", -1.35, -8.54, 3.18], ["Ru", 1.35, -14.75, 5.29], ["Ru", 8.07, -6.21, -1.06], ["Ru", 6.73, -5.44, 1.06], ["Ru", 8.07, -6.22, 3.18], ["Ru", 6.72, -5.44, 5.31], ["Ru", 8.06, -6.21, 7.42], ["Ru", 6.72, -5.44, 9.54], ["Ru", 8.06, -6.22, 11.66], ["Ru", 12.09, -14.75, 5.29], ["Ru", 5.37, -3.1, 1.05], ["Ru", 5.37, -3.1, 5.31], ["Ru", 6.72, -3.88, 7.42], ["Ru", 10.76, -12.43, 1.06], ["Ru", 12.09, -13.2, 3.18], ["Ru", -1.34, -10.09, 9.54], ["Ru", 5.37, -1.55, 3.18], ["Ru", 9.41, -10.1, -3.19], ["Ru", 10.76, -10.88, -1.07], ["Ru", 12.1, -10.1, 5.29], ["Ru", 2.68, -10.87, -1.06], ["Ru", 10.77, -7.75, 1.07], ["Ru", 12.11, -8.54, 3.18], ["Ru", 10.75, -7.76, 5.28], ["Ru", 9.42, -5.43, 1.06], ["Ru", 10.76, -6.21, 3.18], ["Ru", 9.41, -5.43, 5.29], ["Ru", 9.41, -5.44, 9.54], ["Ru", 0.0, -6.22, 3.18], ["Ru", 2.69, -12.42, 9.53], ["Ru", 9.42, -3.88, 3.18], ["Ru", 8.07, -3.1, 5.31], ["Ru", 9.41, -3.88, 7.42], ["Ru", 8.07, -3.1, 9.53], ["Ru", 6.73, -0.78, 5.3], ["Ru", 8.07, -1.55, 7.42], ["Ru", 12.11, -10.1, 1.06], ["Ru", 13.44, -10.86, 3.18], ["Ru", 5.39, -17.07, 5.29], ["Ru", 12.11, -8.53, -1.06], ["Ru", 13.45, -7.77, 1.06], ["Ru", 4.03, -8.54, -5.31], ["Ru", 6.72, -14.75, 9.54], ["Ru", 13.45, -6.21, 3.18], ["Ru", 12.11, -5.43, 5.29], ["Ru", 2.69, -6.21, -1.06], ["Ru", 10.76, -3.1, 5.3], ["Ru", 1.35, -3.87, -1.06], ["Ru", 4.04, -10.09, 13.78], ["Ru", 10.76, -1.55, 7.42], ["Ru", 14.79, -10.09, 1.06], ["Ru", 5.38, -10.86, -5.31], ["Ir", 0.0, -12.42, 5.3], ["Ir", 5.38, -12.43, 1.07], ["Ir", 5.38, -10.87, -1.07], ["Ir", 4.04, -10.09, 9.54], ["Ir", 5.38, -6.21, -1.06], ["Ir", 9.42, -10.1, 1.07], ["Ir", 9.42, -8.53, -1.07], ["Ir", 2.69, -15.53, -1.06], ["Ir", 6.72, -3.88, 3.18], ["Ir", 1.35, -8.55, -1.06], ["Ir", 10.76, -6.2, 7.42], ["Ir", -1.35, -3.88, 3.18]]}, "notes_on_the_results": {"doubts": ["In r²SCAN, PBEsol and LDA a higher range of η moves the value by over 20%."]}, "run_times": ["relaxations with the learned potential PET-MAD, and not DFT, 4 runs (192 atoms): 36 to 55 s each on 4 vCPUs (AMD EPYC).", "PBEsol relaxation, in VASP, 4 runs (192 atoms): 1,174 to 1,727 s each on 32 vCPUs (AMD EPYC).", "r²SCAN single point with optical matrix elements, in VASP, 6 runs (192 atoms): 1,785 to 3,938 s each on 32 vCPUs (AMD EPYC, Intel Xeon).", "PBEsol single point with optical matrix elements, in VASP, 6 runs (192 atoms): 1,512 to 2,904 s each on 32 vCPUs (AMD EPYC, Intel Xeon).", "LDA single point with optical matrix elements, in VASP, 6 runs (192 atoms): 1,938 to 3,692 s each on 32 vCPUs (AMD EPYC, Intel Xeon)."]}